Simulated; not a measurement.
{"formula": "V2NiAl", "space_group": "P4/mmm", "property": "plasma frequency and Fermi velocity", "method": {"name": "r²SCAN", "program": "The DFT code and BoltzTraP2 26.3.1", "known_error": "In our tests on 28 metals, its plasma frequencies missed the measured ones by 13% in the median and were mostly too high, most of all in the magnets Fe and FeSn, at 1.7 and 2.6 times the measured."}, "notes": ["BoltzTraP2 interpolated the bands from 476 irreducible k-points. The sums over the Fermi surface are at 300 K, without spin–orbit coupling. The plasma frequency is Drude's, unscreened. All electrons are taken to have one mean free path λ, which isn't calculated. Correlations that make electrons heavier are left out.", "These are the figures of the magnetic order that is given, and can change much with that order.", "The remaining notes are on the crystal's structure and ground state.", "r²SCAN can give a metal moments that are too large, or that the real one lacks, and can choose the wrong order."], "structure": {"cell": {"a": 3.516, "c": 4.176}, "sites": [["V", "2e", 0, 0.5, 0.5], ["Ni", "1a", 0, 0, 0], ["Al", "1c", 0.5, 0.5, 0]], "relaxed_in": "r²SCAN", "starting_structure": "a calculated one from the Alexandria database"}, "values": {"plasma_frequency_eV": 3.98, "rms_fermi_velocity_1e5_m_per_s": 2.78, "resistivity_times_mean_free_path_1e-16_ohm_m2": 9.68, "lowest_plasma_frequency_eV": 3.82, "highest_plasma_frequency_eV": 4.06, "resistivity_times_mean_free_path_along_best_axis_1e-16_ohm_m2": 8.67, "resistivity_times_mean_free_path_along_worst_axis_1e-16_ohm_m2": 12.6}, "ground_state": {"method": "r²SCAN", "program": "dft", "energy_above_hull_meV_per_atom": 72, "magnetic_order": "antiferromagnetic"}, "notes_on_the_results": {"notes": ["The plasma frequency is 4.06 eV in the ab plane and 3.82 along c, with a root mean square of 3.98. On their own k-mesh, these sums have 1.01 states per eV and atom at the Fermi level.", "The resistivity times λ is 8.67 × 10⁻¹⁶ Ω m² in the ab plane and 12.6 along c, with a harmonic mean of 9.68."]}, "run_times": {"this_property": ["r²SCAN single point with band energies, 5 runs (8 atoms, 784 k-points, spin-polarised): from 12 s (bands at 84 k-points) to 20 s (bands at 320 k-points) on 16 vCPUs (AMD EPYC), summing to 72 s.", "BoltzTraP2, band interpolation and Boltzmann transport, 3 runs (8 atoms): from 5 s (14 bands, 84 irreducible k-points) to 8 s (16 bands, 476 irreducible k-points) on 4 vCPUs, summing to 19 s.", "Together these used 20 vCPU-minutes."]}}